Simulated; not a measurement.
{"formula": "Mg2SnVO6", "space_group": "P1", "property": "dielectric response", "method": {"name": "r²SCAN+U (U = 1 eV on V) finite displacements for the vibrations and the Born charges, by forces and Berry phases, and HSE06 perturbation theory for the electronic permittivity, at 0 K, in its magnetic order", "program": "dft", "known_error": "In our tests of this method on magnetic insulators in which HSE06 gave a value, most of them with a U, the electronic permittivity was typically 5% from the measured one (12 crystals, whose mean errors reached 10%), and the static one typically 7% (15, many measured at room temperature, whose mean errors reached 21%)."}, "notes": ["Perturbation theory here doesn't take r²SCAN with spin, so the electronic permittivity is HSE06's, on the same structure.", "The indices and the reflectance, at normal incidence, hold well below the gap and above the vibrations, and the polarisability is by Clausius and Mossotti's relation. A single permittivity is a mean over directions, and the single index and the reflectance follow from the mean electronic permittivity. The principal indices are listed lowest first, and the birefringence is their spread.", "Tensors have x along a and y in the plane of a and b, and a Born tensor is that of the atom at its site's listed position, with a row for each direction of the field. An element's sites are numbered in the structure's order.", "The listed frequencies are harmonic, at Γ and transverse, with each degenerate set given once. Stability away from Γ wasn't calculated.", "The static permittivity is for a cell that keeps its shape, so it leaves out any part from a piezoelectric strain.", "The values leave out spin–orbit coupling.", "The remaining notes are on the crystal's structure and ground state.", "r²SCAN+U can choose the wrong magnetic order, or give one to a crystal that really has none.", "A U can give moments to a compound with one d electron that really has none, as it does the metal SrVO₃, and VO₂, whose ions really pair."], "caution": "Some of these results are doubtful; see the notes after them.", "values": {"static_permittivity": 16.7, "electronic_permittivity": 4.25, "ionic_permittivity": 12.4, "refractive_index": 2.06, "principal_refractive_indices": [2.042, 2.047, 2.097], "birefringence": 0.054, "reflectance_below_the_gap": 0.12, "electronic_polarisability_Å3_per_formula_unit": 13.0, "static_permittivity_tensor": [[17.0, -1.4, 2.7], [-1.4, 14.4, -0.8], [2.7, -0.8, 18.7]], "electronic_permittivity_tensor": [[4.36, -0.03, 0.07], [-0.03, 4.18, -0.01], [0.07, -0.01, 4.22]], "born_charges_e": [{"site": "Mg1", "mean": 2.05, "tensor": [[2.27, -0.21, -0.05], [0.16, 2.21, 0.05], [0.05, -0.05, 1.67]]}, {"site": "Mg2", "mean": 2.13, "tensor": [[2.1, 0.34, 0.11], [-0.29, 2.02, -0.02], [0.04, 0.05, 2.29]]}, {"site": "Sn", "mean": 4.67, "tensor": [[4.63, -0.99, 0.16], [0.76, 4.51, -0.03], [0.11, -0.06, 4.86]]}, {"site": "V", "mean": 5.03, "tensor": [[5.52, 0.64, 0.45], [-0.89, 4.69, -0.11], [0.5, -0.16, 4.87]]}, {"site": "O1", "mean": -2.38, "tensor": [[-2.78, 0.14, -0.86], [0.25, -1.9, 0.41], [-0.88, 0.42, -2.45]]}, {"site": "O2", "mean": -2.28, "tensor": [[-2.42, -0.61, 0.56], [-0.67, -2.24, 0.65], [0.53, 0.82, -2.19]]}, {"site": "O3", "mean": -2.2, "tensor": [[-2.16, -0.39, 0.66], [-0.43, -2.13, 0.5], [0.72, 0.48, -2.32]]}, {"site": "O4", "mean": -2.5, "tensor": [[-3.43, 0.42, -1.3], [0.52, -1.78, 0.29], [-1.39, 0.24, -2.3]]}, {"site": "O5", "mean": -2.17, "tensor": [[-1.85, 0.3, 0.04], [0.25, -2.43, -0.74], [-0.03, -0.8, -2.22]]}, {"site": "O6", "mean": -2.34, "tensor": [[-1.88, 0.36, 0.23], [0.34, -2.94, -1.0], [0.34, -0.94, -2.2]]}], "infrared_active_frequencies_cm-1": [205, 233, 248, 267, 268, 282, 304, 313, 314, 318, 327, 360, 388, 400, 404, 426, 434, 460, 462, 488, 519, 540, 544, 589, 636, 643, 735], "permittivity_that_each_adds": [1.0, 1.61, 0.54, 1.71, 0.37, 0.8, 0.3, 0.46, 0.22, 0.21, 0.42, 0.31, 0.27, 0.4, 0.21, 0.56, 0.57, 0.71, 0.17, 0.42, 0.31, 0.02, 0.19, 0.46, 0.1, 0.11, 0.02], "other_optical_frequencies_cm-1": [], "highest_polar_longitudinal_frequency_cm-1": 818}, "structure": {"cell": {"a": 5.107, "b": 5.133, "c": 5.451, "alpha": 62.19, "beta": 62.4, "gamma": 60.71}, "sites": [["Mg", "1a", 0, 0, 0], ["Mg", "1a", 0.4945, 0.5075, 0.5037], ["Sn", "1a", 0.791, 0.7901, 0.6346], ["V", "1a", 0.2914, 0.2998, 0.1275], ["O", "1a", 0.088, 0.4002, 0.8375], ["O", "1a", 0.1776, 0.9257, 0.3249], ["O", "1a", 0.3938, 0.6885, 0.8293], ["O", "1a", 0.5479, 0.2015, 0.32], ["O", "1a", 0.6745, 0.0974, 0.8292], ["O", "1a", 0.9088, 0.5825, 0.3209]], "relaxed_in": "r²SCAN+U (U = 1 eV on V)", "starting_structure": "a calculated one from the Alexandria database"}, "ground_state": {"method": "r²SCAN+U", "program": "dft", "energy_above_hull_meV_per_atom": 52, "magnetic_order": "ferromagnetic"}, "notes_on_the_results": {"notes": ["Of the 12.4 that the ions add to the mean permittivity, 1.71 comes from the vibration at 267 cm⁻¹ (kinetic energy 45% O, 24% V, 19% Mg and 11% Sn), 1.61 from that at 233 cm⁻¹ (35% Sn, 30% O, 19% Mg and 16% V) and 1.00 from that at 205 cm⁻¹ (45% Sn, 26% O and 21% Mg). The polar vibrations' mean frequency, weighted by what each adds and taken over inverse squares, is 297 cm⁻¹.", "The lowest optical vibration's kinetic energy is 45% Sn, 26% O and 21% Mg, and the highest one's 98% O.", "Where the gap without exact exchange is narrow or closed, as it is here, HSE06's electronic permittivity can be far off.", "For comparison, the crystal was relaxed again and calculated wholly in PBEsol, with a U of 2.4 eV on V. Its volume there is 0.3% larger. Its gap on the k-mesh is then 1.11 eV. That gives a mean electronic permittivity of 5.17 and a static one of 18.1, with the lowest vibration at 198 cm⁻¹. That relaxation, and any run in PBEsol with phonons or Berry phases, count in this record's times, but not in its values."]}, "run_times": {"this_property": ["r²SCAN+U finite-difference Γ-point phonons with their ground state (10 atoms, 6×6×6 k-mesh, spin-polarised): 11 min on 16 vCPUs (AMD EPYC).", "r²SCAN+U single point with Berry-phase polarisation, 61 runs (10 atoms, 448 k-points, spin-polarised): 18 to 59 s each on 16 vCPUs, summing to 35 min.", "HSE06 single point (10 atoms, 100 k-points, spin-polarised): 4.3 min on 16 vCPUs (AMD EPYC).", "HSE06 DFPT permittivity and Born charges with their ground state (10 atoms, 100 k-points, further k-points of its own for the field's response, spin-polarised): 5.7 min on 32 vCPUs (Intel Xeon).", "PBEsol+U single point, 4 runs (10 atoms, spin-polarised): from 7 s (48 k-points, light settings) to 20 s (108 k-points) on 4 vCPUs (AMD EPYC), summing to 53 s.", "PBEsol+U search for the lowest filling of the orbitals, 2 runs (10 atoms, 3×3×3 k-mesh, spin-polarised, light settings): 8 to 26 s each on 4 vCPUs (AMD EPYC).", "PBEsol+U relaxation, 2 runs (10 atoms, spin-polarised): 17 s (108 k-points, 8 steps) and 22 s (392 k-points, 2 steps) on 16 vCPUs (AMD EPYC).", "PBEsol+U single point with band energies, 2 runs (10 atoms, 392 k-points, spin-polarised): 21 s (bands at 22 k-points) and 27 s (bands at 263 k-points) on 16 vCPUs (AMD EPYC).", "PBEsol+U DFPT Γ-point phonons, permittivity and Born charges with their ground state (10 atoms, 6×6×6 k-mesh, further k-points of its own for the field's response, spin-polarised): 82 s on 16 vCPUs (AMD EPYC).", "Together these used 17 vCPU-hours."]}}